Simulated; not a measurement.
{"formula": "BaSc(AsO4)2", "space_group": "C2/m", "property": "orbital make-up of the electronic states", "method": {"name": "r²SCAN, with Löwdin's projections of the states", "program": "our DFT code", "known_error": "In our tests on 61 crystals, our DFT code and VASP agreed within 0.05 eV on a centre and 1 point on a share nine times in ten, but another choice of orbitals often changes a share by 10 to 60% of itself, and typically moves a centre by 0.1 eV, or by 0.3 for an early metal's d and 0.7 for a metal's p."}, "notes": ["Our DFT code projects the states on free atoms' orbitals, made orthogonal by Löwdin's method, and our own script averages over energy, so counts and shares are approximate.", "A shell's centre is the mean energy of the middle 80% of its filled states, over all its element's atoms, and its marks are the means around their 10% and 90% points. Its count includes its share of the bonds, so a formally empty shell has one too.", "What a shell has below the lowest energy that is counted, as in the 2s bands of N, O and F, is left out, so its count can be short.", "Energies are from the Fermi level, and states are counted down to −12 eV, or −17 for Ba 5p and As 4s. A shell may have gaps between its marks, so its centre is a mean and needn't be a level. Weight in a distant band can pull a mark far out, and the centre too.", "Densities of states are of both spins, and are converged to about 5%, except beside narrow peaks and in dips. Those at the Fermi level are averaged over about 0.1 eV, so beside a steep edge they take in its tail.", "The rest of the states lies in shells that aren't named, such as most elements' outer s, or in no orbital, as between the atoms. Most metals' empty p shells aren't projected on, so their neighbours' counts and shares take in part of that weight.", "The empty d shell of Ba is projected on for the shares, and not for the counts.", "The d shells of Ba and Sc are wide enough to take in part of the neighbours' states, so their weight in the filled states and at the Fermi level can be too high.", "These states are calculated without spin–orbit coupling, which would split Ba 5p.", "The remaining notes are on the crystal's structure and ground state.", "r²SCAN can give a metal moments that are too large, or that the real one lacks, and can choose the wrong order."], "caution": "The crystal's structure or ground state is in some doubt; see the notes after the results.", "structure": {"cell": {"a": 8.452, "b": 5.559, "c": 7.955, "beta": 93.81}, "sites": [["Ba", "2a", 0, 0, 0], ["Sc", "2c", 0, 0, 0.5], ["As", "4i", 0.3795, 0, 0.713], ["O", "4i", 0.247, 0, 0.5413], ["O", "4i", 0.3067, 0, 0.9028], ["O", "8j", 0.0096, 0.2498, 0.3043]], "relaxed_in": "r²SCAN", "starting_structure": "a calculated one from the Alexandria database"}, "values": {"filled_shells": {"Ba 5p": {"electrons_per_atom": 5.9, "centre_eV": -9.89, "lower_mark_eV": -10.0, "upper_mark_eV": -9.0}, "Sc 3d": {"electrons_per_atom": 1.1, "centre_eV": -2.79, "lower_mark_eV": -5.8, "upper_mark_eV": -1.0}, "As 4s": {"electrons_per_atom": 0.5, "centre_eV": -7.7, "lower_mark_eV": -8.1, "upper_mark_eV": -7.4}, "As 4p": {"electrons_per_atom": 1.1, "centre_eV": -4.2, "lower_mark_eV": -4.8, "upper_mark_eV": -2.6}, "O 2p": {"electrons_per_atom": 5.0, "centre_eV": -1.94, "lower_mark_eV": -5.1, "upper_mark_eV": -0.4}}, "states_at_the_fermi_level_per_eV_per_atom": 0.36, "mean_states_per_eV_per_atom_in_ranges_from_the_fermi_level": {"−1.5 to 0 eV": 1.13, "−0.3 to 0 eV": 0.69, "0 to 0.3 eV": 0.21, "0 to 1.5 eV": 0.056}, "shares_at_the_fermi_level_percent": {"O 2p": 97, "Sc 3d": 1, "the rest": 1}, "states_at_the_fermi_level_per_eV_per_atom_of_its_element": {"Ba 5d": 0.018, "Sc 3d": 0.039, "As 4s": 0.0, "As 4p": 0.007, "O 2p": 0.52}}, "ground_state": {"method": "r²SCAN", "program": "our DFT code", "energy_above_hull_meV_per_atom": 117, "magnetic_order": "ferromagnetic", "kind_of_order_is_decided_in_this_method": false}, "notes_on_the_results": {"notes": ["Within 1.5 eV of the Fermi level the density of states, per eV and atom and averaged over about 0.1 eV, is highest (1.43) at −0.40 eV. It stays above half of that from −2.12 to −0.18 eV, which reaches beyond those 1.5 eV. Within 1.5 eV of the Fermi level it is lowest (0.000) at the upper end of that range.", "The remaining notes are on the crystal's structure and ground state.", "The magnetic order is undecided, since the lowest states are too close to rank with confidence.", "The ground state's Fermi level lies about 0.5 eV below a gap of about 4.4 eV, with 1 hole between them for every 12 atoms. The crystal's carriers and moments are those of holes in its anions' p bands. A functional without exact exchange spreads such holes too far, and so can a hybrid on the same symmetric structure. A real crystal would probably trap them, on single anions or in bonds between two, and not be a magnetic metal."]}, "run_times": {"this_property": ["Our DFT code, r²SCAN single point with density of states, 2 runs (12 atoms, 320 k-points, 1,764-point k-mesh for the density of states, spin-polarised): 67 to 73 s each on 16 vCPUs (AMD EPYC).", "Of these, the runs added for the analysis of the shells (methods run: r²SCAN) used 18 vCPU-minutes.", "Of these, the runs added for the analysis of the Fermi level (methods run: r²SCAN) used 19 vCPU-minutes.", "A calculation may also rest on runs that weren't added for it."]}}